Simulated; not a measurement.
{"formula": "Ag2RhBr6", "space_group": "P-31m", "property": "plasma frequency and Fermi velocity", "method": {"name": "r²SCAN+rVV10", "program": "The DFT code and BoltzTraP2 26.3.1", "known_error": "In our tests on 28 metals, its plasma frequencies missed the measured ones by 13% in the median and were mostly too high, most of all in the magnets Fe and FeSn, at 1.7 and 2.6 times the measured."}, "notes": ["BoltzTraP2 interpolated the bands from 124 irreducible k-points. The sums over the Fermi surface are at 300 K, without spin–orbit coupling. The plasma frequency is Drude's, unscreened. All electrons are taken to have one mean free path λ, which isn't calculated. Correlations that make electrons heavier are left out.", "These are the figures of the magnetic order that is given, and can change much with that order.", "The remaining notes are on the crystal's structure and ground state.", "Without a U, r²SCAN+rVV10 can turn an insulating oxide or halide with moments into a metal.", "r²SCAN+rVV10 can give a metal moments that are too large, or that the real one lacks, and can choose the wrong order."], "caution": "The crystal's structure or ground state is in some doubt; see the notes after the results.", "values": {"plasma_frequency_eV": 1.44, "rms_fermi_velocity_1e5_m_per_s": 1.59, "resistivity_times_mean_free_path_1e-16_ohm_m2": 40.8, "lowest_plasma_frequency_eV": 1.4, "highest_plasma_frequency_eV": 1.5, "resistivity_times_mean_free_path_along_best_axis_1e-16_ohm_m2": 36.4, "resistivity_times_mean_free_path_along_worst_axis_1e-16_ohm_m2": 43.4, "spin_polarisation_of_current_percent": -79}, "structure": {"cell": {"a": 6.761, "c": 6.028}, "sites": [["Ag", "2c", "1/3", "2/3", 0], ["Rh", "1a", 0, 0, 0], ["Br", "6k", 0.2984, 0, 0.2417]], "relaxed_in": "r²SCAN+rVV10", "starting_structure": "a calculated one, made by putting other elements into a structure from the Materials Project or the Crystallography Open Database and relaxing it with the learned potential PET-OMat"}, "ground_state": {"method": "r²SCAN+rVV10", "program": "dft", "energy_above_hull_meV_per_atom": 26, "magnetic_order": "ferromagnetic", "kind_of_order_is_decided_in_this_method": false}, "notes_on_the_results": {"notes": ["The plasma frequency is 1.40 eV in the ab plane and 1.50 along c, with a root mean square of 1.44.", "The resistivity times λ is 43.4 × 10⁻¹⁶ Ω m² in the ab plane and 36.4 along c, with a harmonic mean of 40.8.", "The mean plasma frequency is 0.47 eV for the majority spin and 1.36 eV for the minority spin, which add in squares. In these sums the two spins have 0.23 and 0.60 states per eV and atom, with root-mean-square velocities of 0.97 and 1.77 × 10⁵ m/s. With one relaxation time, the current's spin polarisation is 79%, in favour of the minority spin.", "The remaining notes are on the crystal's structure and ground state.", "The magnetic order is undecided, since the lowest states are too close to rank with confidence."]}, "run_times": {"this_property": ["r²SCAN+rVV10 single point with band energies, 3 runs (9 atoms, 8×8×8 k-mesh, spin-polarised): from 10 s (bands at 52 k-points) to 46 s (bands at 320 k-points) on 16 vCPUs, summing to 81 s.", "BoltzTraP2, band interpolation and Boltzmann transport, 2 runs (9 atoms, 8 bands): 3 s (52 irreducible k-points) and 3 s (124 irreducible k-points) on 4 vCPUs (Intel Xeon).", "Together these used 22 vCPU-minutes."]}}